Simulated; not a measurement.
{"formula": "La3CoGa3Si2", "space_group": "P-62m", "property": "magnetic ground state among collinear orders", "method": {"name": "r²SCAN", "program": "dft", "known_error": "On metals of V to Ni other than oxides and halides in our tests, it told rightly whether a magnet has a net moment or is an antiferromagnet in 82 of 96, made strong magnets' net moments 14% too large on average, and gave moments to 13 of 22 that have no magnetic order. Its competing phases and elements may have used any of our builds. Put on one zero, their energies agreed within 0.13 meV per atom in nine of ten, but about one magnetic run in fifty ended in another state."}, "notes": ["The moments are spins alone, and a site's is that within a sphere whose radius is about 0.4 of its atom's shortest bond.", "r²SCAN puts the magnetic metals Cr, Fe and Co too low in energy beside many of their compounds, so one that has been made can seem unstable, most of all where that element is among its competing phases.", "Plain r²SCAN's moments in the antiferromagnetic metals that we tested were about right where the measured ones are large, but 1 to 2 μB too high where those are about 2 μB or less. Plain r²SCAN also gives moments, small or large, to many metals that have no magnetic order."], "caution": "Some of these results are doubtful; see the notes after them.", "values": {"magnetic_order": "antiferromagnetic", "kind_of_order_is_decided_in_this_method": true, "net_moment_μB_per_formula_unit": 0.0, "site_moments_μB": {"Co": [1.18, -1.18]}, "list_of_orders": [{"order": "the ground state's order (spins opposed in all of the Co–Co pairs at 4.34 Å and none at 7.20 Å)", "energy_meV_per_magnetic_atom": -19.4}, {"order": "spins opposed in all of the Co–Co pairs at 4.34 Å and 2/3 at 7.20 Å", "energy_meV_per_magnetic_atom": -6.4}, {"order": "parallel spins (0.8 μB on Co)", "energy_meV_per_magnetic_atom": 0}, {"order": "spins opposed in none of the Co–Co pairs at 4.34 Å and 2/3 at 7.20 Å (0.7 μB on Co)", "energy_meV_per_magnetic_atom": 17.0}]}, "structure": {"cell": {"a": 7.201, "c": 4.334}, "sites": [["La", "3f", 0.3987, 0, 0], ["Co", "1a", 0, 0, 0], ["Ga", "3g", 0.7753, 0, 0.5], ["Si", "2d", "1/3", "2/3", 0.5]], "relaxed_in": "r²SCAN", "starting_structure": "a guess, made by putting other elements into a known structure and scaling its cell"}, "ground_state": {"method": "r²SCAN", "program": "dft", "energy_above_hull_meV_per_atom": 182}, "notes_on_the_results": {"notes": ["By their coarse meshes of k-points, the list's energies can be several meV off.", "Spins are opposed in all of the Co–Co pairs at 4.33 Å. The spins form alternating (001) layers, 4.3 Å apart.", "This is the lowest state found from five collinear starts. The list's distances and energies, per Co, are from rougher runs with fewer k-points, on the structure relaxed from parallel spins. With the two compared states relaxed and with the full k-points, this state lies 29 meV per Co below parallel spins. The list leaves out the state without moments, which lies at +31."]}}